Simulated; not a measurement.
{"formula": "IrAu2Zn8", "space_group": "Immm", "property": "relaxed structure and formation energy", "method": {"name": "r²SCAN", "program": "dft", "known_error": "On alloys and other crystals with few anions or none in our tests, it missed measured formation enthalpies by 0.05 eV per atom and volumes by 1.5% on average. Its competing phases and elements may have used any of our builds. Put on one zero, their energies agreed within 0.13 meV per atom in nine of ten, but about one magnetic run in fifty ended in another state."}, "notes": ["A learned potential took the relaxation's first steps, and DFT finished it. No distortion of lower symmetry was looked for, except any that an order of spins or orbitals brings, so the crystal may be unstable against one.", "The values with spin–orbit coupling rest on a further run, with no atom moved. All the others leave it out.", "The hull is built from a list of measured and predicted phases of these elements, in the same method. Most of those were relaxed by a learned potential and then loosely by DFT, which in a few left the potential's cell as it was.", "In our tests the cohesive energies of 22 transition metals missed by 0.4 eV per atom on average, and a compound carries its elements' errors in proportion.", "The states at the Fermi level are averaged over about 0.1 eV.", "A label such as Zn1 counts that element's sites, in the structure's order.", "The formation energy is relative to fcc Ir, fcc Au and hcp Zn.", "Our list of phases has no other structure of this formula, so none was compared."], "values": {"formation_energy_eV_per_atom": -0.217, "energy_above_hull_meV_per_atom": 5, "cohesive_energy_eV_per_atom": 2.56, "band_gap_eV": 0.0, "states_at_fermi_level_per_eV_per_atom": 0.26, "unenhanced_sommerfeld_coefficient_mJ_per_K2_per_mol_of_atoms": 0.61, "density_g_per_cm3": 11.05, "volume_Å3_per_atom": 15.15, "magnetic_order": "none", "formation_energy_with_spin_orbit_eV_per_atom": -0.22, "band_gap_with_spin_orbit_eV": 0.0, "states_at_fermi_level_with_spin_orbit_per_eV_per_atom": 0.26, "dimensions_of_bonding": 3, "is_polar": false, "nearest_neighbours_Å": {"Ir–Zn": 2.6, "Zn–Zn": 2.62, "Au–Zn": 2.65}, "neighbours": {"Ir": "12 Zn (4 at 2.60, 4 at 2.68 and 4 at 2.78 Å) [cuboctahedron]", "Au": "10 Zn at 2.65 to 2.73 Å", "Zn1": "6 Zn (2 at 2.62 and 4 at 2.64 Å), 2 Au at 2.69 Å and 2 Ir at 2.78 Å", "Zn2": "8 Zn (2 at 2.62, 2 at 2.77 and 4 at 2.80 Å), 2 Ir at 2.68 Å and 2 Au at 2.72 Å [cuboctahedron]", "Zn3": "1 Ir at 2.60 Å, 7 Zn at 2.64 to 3.01 Å and 3 Au (2 at 2.65 and 1 at 2.73 Å)"}, "shortest_distances_of_other_pairs_Å": {"Ir–Au": 3.61}, "lowest_mixture_of_other_formulas": [{"formula": "Au2Zn3", "space_group": "Cmcm", "share_of_atoms": 0.455, "formation_energy_eV_per_atom": -0.211, "structure_is_from": "Alexandria"}, {"formula": "Ir2Zn11", "space_group": "I-43m", "share_of_atoms": 0.394, "formation_energy_eV_per_atom": -0.225, "structure_is_from": "the Materials Project"}, {"formula": "IrZn4", "space_group": "C2/c", "share_of_atoms": 0.151, "formation_energy_eV_per_atom": -0.25, "structure_is_by_analogy": true}], "energy_above_that_mixture_meV_per_atom": 5}, "structure": {"cell": {"a": 4.012, "b": 7.328, "c": 11.335}, "sites": [["Ir", "2a", 0, 0, 0], ["Au", "4i", 0, 0, 0.3188], ["Zn", "4h", 0, 0.2375, 0.5], ["Zn", "4j", 0.5, 0, 0.1564], ["Zn", "8l", 0, 0.2672, 0.1515]], "relaxed_in": "r²SCAN", "before_relaxation": {"source": "a calculated one from the Alexandria database", "space_group": "Immm", "cell": {"a": 4.121, "b": 7.294, "c": 11.549}, "sites": [["Ir", "2a", 0, 0, 0], ["Au", "4i", 0, 0, 0.3154], ["Zn", "4h", 0, 0.235, 0.5], ["Zn", "4j", 0.5, 0, 0.1547], ["Zn", "8l", 0, 0.271, 0.1495]]}}, "notes_on_the_results": {"notes": ["No lower state came from starting with parallel or opposed spins."]}, "run_times": {"relaxation_and_ground_state": ["The learned potential PET-MAD, first guess at the structure, which DFT may not use (11 atoms): 14 s on 4 vCPUs (Intel Xeon).", "r²SCAN single point, 9 runs (11 atoms): from 12 s (72 k-points, spin-polarised) to 30 s (540 k-points) on 4 vCPUs (AMD EPYC), summing to 2.5 min.", "r²SCAN single point, 4 runs (22 atoms, spin-polarised, light settings): from 17 s (144 k-points) to 24 s (160 k-points) on 16 vCPUs (AMD EPYC), summing to 83 s.", "r²SCAN relaxation, 2 runs (11 atoms): 12 s (240 k-points, 7 steps) and 15 s (540 k-points, 5 steps) on 16 vCPUs (AMD EPYC).", "r²SCAN single point with band energies (11 atoms, 300 k-points, bands at 233 k-points): 14 s on 16 vCPUs (AMD EPYC).", "r²SCAN single point with density of states (11 atoms, 135 k-points, 1,080-point k-mesh for the density of states): 13 s on 16 vCPUs (AMD EPYC).", "r²SCAN+SOC single point with density of states (11 atoms, 135 k-points, 1,080-point k-mesh for the density of states): 38 s on 16 vCPUs (AMD EPYC).", "Together these used 58 vCPU-minutes."]}}